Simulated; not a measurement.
{"formula": "CaLa5Se8", "space_group": "I-4", "property": "relaxed structure and formation energy", "method": {"name": "r²SCAN+rVV10", "program": "dft"}, "notes": ["A learned potential took the relaxation's first steps, and DFT finished it. No distortion of lower symmetry was looked for, except any that an order of spins or orbitals brings, so the crystal may be unstable against one.", "The hull is built from a list of measured and predicted phases of these elements, in the same method. Most of those were relaxed by a learned potential and then loosely by DFT, which in a few left the potential's cell as it was.", "The states at the Fermi level are averaged over about 0.1 eV.", "A label such as La1 counts that element's sites, in the structure's order.", "The formation energy is relative to fcc Ca, double hcp La and trigonal Se.", "Our list of phases has no other structure of this formula, so none was compared."], "structure": {"cell": {"a": 9.025, "c": 9.063}, "sites": [["Ca", "2a", 0, 0, 0], ["La", "2c", 0, 0.5, 0.25], ["La", "8g", 0.1273, 0.2493, 0.6292], ["Se", "8g", 0.0709, 0.3207, 0.9528], ["Se", "8g", 0.0764, 0.1759, 0.3051]], "relaxed_in": "r²SCAN+rVV10", "before_relaxation": {"source": "a calculated one from the Alexandria database", "space_group": "I-4", "cell": {"a": 9.066, "c": 9.111}, "sites": [["Ca", "2a", 0, 0, 0], ["La", "2c", 0, 0.5, 0.25], ["La", "8g", 0.1267, 0.2494, 0.629], ["Se", "8g", 0.0714, 0.3219, 0.9528], ["Se", "8g", 0.077, 0.176, 0.3046]]}}, "values": {"formation_energy_eV_per_atom": -2.334, "energy_above_hull_meV_per_atom": 7, "cohesive_energy_eV_per_atom": 5.55, "band_gap_eV": 0.0, "states_at_fermi_level_per_eV_per_atom": 0.56, "unenhanced_sommerfeld_coefficient_mJ_per_K2_per_mol_of_atoms": 1.33, "density_g_per_cm3": 6.15, "volume_Å3_per_atom": 26.37, "magnetic_order": "none", "dimensions_of_bonding": 3, "is_polar": false, "nearest_neighbours_Å": {"Ca–Se": 2.99, "La–Se": 3.03}, "neighbours": {"Ca": "8 Se (4 at 2.99 and 4 at 3.26 Å)", "La1": "8 Se (4 at 3.05 and 4 at 3.21 Å)", "La2": "8 Se at 3.03 to 3.29 Å", "Se1": "1 Ca at 2.99 Å and 5 La at 3.03 to 3.29 Å", "Se2": "5 La at 3.03 to 3.21 Å and 1 Ca at 3.26 Å"}, "lowest_mixture_of_other_formulas": [{"formula": "La2Se3", "space_group": "Pnma", "share_of_atoms": 0.714, "formation_energy_eV_per_atom": -2.356, "structure_is_by_analogy": true}, {"formula": "CaSe", "space_group": "Fm-3m", "share_of_atoms": 0.143, "formation_energy_eV_per_atom": -2.337, "structure_is_from": "the Materials Project"}, {"formula": "LaSe", "space_group": "Fm-3m", "share_of_atoms": 0.143, "formation_energy_eV_per_atom": -2.274, "structure_is_from": "the Materials Project"}], "energy_above_that_mixture_meV_per_atom": 7}, "notes_on_the_results": {"notes": ["Through its 8 Se, Ca shares faces with 8 La, edges with 4 La, and corners with 8 La. Through its 8 Se, La1 shares faces with 8 La, edges with 4 Ca, and corners with 8 La. Through its 8 Se, La2 shares faces with 2 Ca and 6 La, edges with 4 La, and corners with 2 Ca and 6 La.", "The relaxed crystal is itself among the listed phases, one from Alexandria.", "No lower state came from starting with parallel spins.", "Its Fermi level lies about 0.4 eV above a gap of about 2.0 eV, with 1 electron between them for every 14 atoms."], "on_the_method": {"known_error": "On compounds with a large volume per atom in our tests, it missed measured formation enthalpies by 0.06 eV per atom and volumes by 1.7% on average. Its competing phases and elements may have used any of our builds. Put on one zero, their energies agreed within 0.13 meV per atom in nine of ten, but about one magnetic run in fifty ended in another state."}}, "run_times": {"relaxation_and_ground_state": ["The learned potential PET-MAD, first guess at the structure, which DFT may not use (14 atoms): 11 s on 4 vCPUs (AMD EPYC).", "r²SCAN+rVV10 single point, 2 runs (14 atoms): 20 s (3×3×3 k-mesh, spin-polarised) and 21 s (96 k-points, light settings) on 4 vCPUs (AMD EPYC).", "r²SCAN+rVV10 single point, 3 runs (14 atoms): from 12 s (96 k-points, spin-polarised, light settings) to 18 s (256 k-points) on 16 vCPUs (AMD EPYC), summing to 44 s.", "r²SCAN+rVV10 relaxation (14 atoms, 96 k-points, 5 steps): 17 s on 16 vCPUs (AMD EPYC).", "r²SCAN+rVV10 single point with band energies (14 atoms, 108 k-points, bands at 87 k-points): 23 s on 16 vCPUs (AMD EPYC).", "Together these used 26 vCPU-minutes."]}}